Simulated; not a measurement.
{"step": "Al(CH3)2ClI* + Cu* → Al(CH3)ClI* + Cu(CH3)*", "face": "θ-CuAl₂(101)", "about": "Part of a network of reactions for the thermal atomic layer deposition of CuAl2 on itself. The slab was cut from the crystal at rev-vdW-DF2's lattice (a = 6.044, c = 4.870 Å), and is 6.3 Å thick, with its lowest 42% of atoms held and Al and Cu outermost. In rev-vdW-DF2 its surface energy is 20% above that of the lowest face that was tried, (001), at chemical potentials midway between those of the film's equilibria with its two neighbouring solids. In rev-vdW-DF2's tests of this slab with Cl, CO and an adatom, a finer k-mesh than the energies' moved an energy of adsorption by up to 0.03 eV (2.5%), a wider cell (where the site was the same) by 0.01 eV (1.1%), and more held layers by 0.11 eV (10.4%), where the percentages are of those energies' mean size. By rev-vdW-DF2's static energies this ending would take up more Al even at the film's Al-poor limit, so a lone fragment here binds to a face that would probably be partly covered. The film is taken to be this form of the crystal, though it may grow in another, or be amorphous.", "method": "Plane-wave PAW DFT in our DFT code. rev-vdW-DF2 made the structures and vibrations, from starts that learned potentials proposed, and r²SCAN+rVV10, optB88-vdW and RPBE are single points on those structures. optB88-vdW is close kin to rev-vdW-DF2, so their agreement shows little, and RPBE has no dispersion, so it binds large fragments too weakly. A star marks what is adsorbed. Each fragment is alone in its cell on a clean face, where a film that grows is crowded and rough. Energies are electronic, with no zero-point energy unless they say so. The slab is Al48Cu24, with its lowest 30 atoms held, in a cell of 1.41 nm² by 25 Å, with a dipole correction. Its k-mesh is 2×2 shifted for structures and 3×3 shifted for energies, which are extrapolated from a Gaussian smearing of 0.2 eV. Each energy had a search for lower electronic states. rev-vdW-DF2's also tested for a magnet, and the other methods have spin only where it found one. Wavenumbers are with the slab held still, so by the reduced mass the stretch of a bond to one of its atoms is too low, by up to about half where that atom is much the lighter. Reactants and products are each at their lowest found, and apart, from runs that aren't among those timed here. Atoms count as bonded within 1.22 times the sum of their covalent radii plus 0.1 Å, and hollows of different stacking aren't told apart.", "search": "The learned potential PET-MAD began 36 scans and 80 guesses with the bonds half made, and refined the lowest, which it also tried at 24 other places. Another learned potential climbed from 32 copies of the lowest tops. DFT tried 4 of the lowest paths, and a lower one may exist. Moves between sites and conformers are taken to be faster than the step. One calculator jumped between all these structures, which is the likely cause of any warning on its trajectory's energy.", "known_errors": ["Against 15 barriers of small molecules on Ru, Rh, Ir and NiAl, derived from measurements (three are those of functionals that match molecular beams, one of them RPBE), the mean absolute error was 0.41 eV (46% of the mean size) in rev-vdW-DF2, 0.50 (55%) in r²SCAN+rVV10, 0.35 (39%) in optB88-vdW and 0.16 (18%) in RPBE. On average rev-vdW-DF2 put the 7 from the gas 0.56 eV (77%) too low, the 5 splittings on the surface 0.29 eV (31%) too low and the 3 recombinations 0.28 eV (22%) too high. In rev-vdW-DF2, 29 differences between them of over 0.2 eV (0.87 on average) were 58% off, and 86% had the right sign. So rev-vdW-DF2 missed our pass mark (0.2 eV and 25%, with differences under 50% off and 85% right in sign). RPBE met it. Trends between faces are barely tested. No measured case had a halogen, a precursor or a large ligand, or was on Mo or a silicide.", "In all 26 whole reactions that were checked against tabulated enthalpies (of metal halides, carbonyls and RuO₄), all four methods put the way from the gaseous precursor to the film too far uphill, by a mean 1.6 to 1.9 eV a molecule (47% to 57% of the mean size). Their spread doesn't show this error, and how it's shared among the steps is unknown.", "A random 162 steps were searched again on PET-MAD alone, about three times as hard and from another seed. In rev-vdW-DF2 its top was over 0.1 eV lower (about 14% of a typical barrier) in 24, and that much higher in 11. Only 10 of the lower ones were converged saddles that lead to the products, and those were at most 0.5 eV lower.", "As a test of the program alone, VASP made r²SCAN+rVV10 single points on the same structures for 1099 steps of smaller fragments without spin. Its barriers differed from our DFT code's by a mean 0.004 eV (0.6% of their mean size), and by at most 0.03."], "outcome": "The top is a saddle that was converged on DFT's forces, with a negative curvature along its mode. DFT relaxations from its two sides gave the structures before and after it. Those could stop at 0.05 eV/Å, so either may be a shelf and no true minimum.", "top_above_the_reactants_eV": {"rev-vdW-DF2": 1.22, "r²SCAN+rVV10": 1.31, "optB88-vdW": 1.27, "RPBE": 1.4, "range": "0.18 eV, 14% of their mean size (0.09 eV without RPBE)"}, "reaction_energy_eV": {"rev-vdW-DF2": -0.1, "r²SCAN+rVV10": -0.29, "optB88-vdW": -0.01, "RPBE": 0.1, "range": "0.39 eV, 312% of their mean size (0.28 eV without RPBE)", "signs": "differ, but only by RPBE's"}, "rates": {"about": "By transition-state theory, at kT/h over the highest in free energy of the top and the two sides, with no tunnelling, diffusion or count of equivalent paths. Where two fragments meet, a constant is per site, and is to be multiplied by both coverages. The adsorbate's atoms vibrate harmonically on a rigid slab, with imaginary modes and those under 50 cm⁻¹ raised to that, which understates the entropy of what is loosely bound.", "°C": [200, 300, 400], "forward": {"rev-vdW-DF2_zero_point_change_to_the_top_eV": -0.02, "rev-vdW-DF2_prefactor_over_the_top_at_300_°C_per_s": "9.2e+11", "log10_rate_constant_per_s": {"rev-vdW-DF2": [-0.8, 1.4, 3.0], "r²SCAN+rVV10": [-1.8, 0.6, 2.3], "optB88-vdW": [-1.4, 0.9, 2.6], "RPBE": [-2.8, -0.2, 1.6], "range": [2.0, 1.6, 1.4], "range_without_RPBE": [1.0, 0.8, 0.7]}}, "backward": {"rev-vdW-DF2_zero_point_change_to_the_top_eV": 0.01, "rev-vdW-DF2_prefactor_over_the_top_at_300_°C_per_s": "2.4e+12", "log10_rate_constant_per_s": {"rev-vdW-DF2": [-1.8, 0.7, 2.4], "r²SCAN+rVV10": [-4.7, -1.7, 0.4], "optB88-vdW": [-1.4, 1.0, 2.7], "RPBE": [-1.6, 0.8, 2.6], "range": [3.3, 2.7, 2.3], "range_without_RPBE": [3.3, 2.7, 2.3]}}}, "in_rev-vdW-DF2": {"apart": {"Al(CH3)2ClI*": "Cl to 1 Al; I to 1 Al and 1 Cu", "Cu*": "Cu to 5 Al and 1 Cu", "Al(CH3)ClI*": "Al to 1 Al and 1 Cu; Cl to 1 Al; I to 1 Al", "Cu(CH3)*": "Cu to 5 Al and 1 Cu; C to 1 Al"}, "along_the_path": {"before": {"eV_against_the_top_on_the_structures_mesh": -1.19, "parting_Al1–C2_Å": 1.95, "forming_C2–Cu12_Å": 4.17, "bonded": "Cl to 1 Al; I to 1 Al and 1 Cu; Cu to 5 Al and 1 Cu"}, "top": {"eV_against_the_top_on_the_structures_mesh": 0.0, "parting_Al1–C2_Å": 2.56, "forming_C2–Cu12_Å": 2.03, "bonded": "Cl to 1 Al; Cu to 5 Al and 1 Cu"}, "after": {"eV_against_the_top_on_the_structures_mesh": -1.23, "parting_Al1–C2_Å": 3.7, "forming_C2–Cu12_Å": 2.06, "bonded": "Al to 1 Al and 1 Cu; C to 1 Al; Cl to 1 Al; I to 1 Al and 1 Cu; Cu to 5 Al and 1 Cu"}}, "at_the_top": {"bonds_to_the_slab_Å": {"Cl10–Al(s)": [2.38], "Cu12–Al(s)": [2.49, 2.55, 2.57, 2.59, 2.89], "Cu12–Cu(s)": [2.6]}, "own_bonds_Å": {"Al1–C6": 1.95, "Al1–Cl10": 2.34, "Al1–I11": 2.57, "C2–Cu12": 2.03}, "bader_charge_e": -1.33, "bader_charges_e": {"Al1": 2.09, "C2": -0.34, "C6": -0.7, "Cl10": -0.88, "I11": -0.7, "Cu12": -0.68}, "work_function_eV": {"clean": 4.6, "with_it": 4.49}, "d_band_centre_of_the_bonded_atoms_when_clean_eV": -3.3, "largest_move_of_a_slab_atom_Å": 0.12, "wavenumbers_cm-1": "113i 18 25 32 50 74 94 106 115 125 139 150 161 167 180 209 238 310 431 623 666 669 683 825 950 1180 1314 1389 1399 1401 2778 2933 2954 3012 3016 3022", "structure_Å": "Al1 0.00 0.00 2.83; C2 0.03 2.48 2.19; H3 0.69 1.67 1.78; H4 -0.96 2.13 2.51; H5 0.54 2.98 3.02; C6 0.62 0.39 4.64; H7 -0.04 1.12 5.14; H8 0.62 -0.54 5.24; H9 1.65 0.79 4.64; Cl10 1.54 -1.66 2.26; I11 -2.44 -0.81 2.73; Cu12 -0.04 3.59 0.49; Al(s) 1.05 -1.84 -0.05; Al(s) 0.40 3.85 -1.95; Al(s) -1.64 5.30 -0.59; Al(s) 1.42 1.43 -0.76; Cu(s) 2.44 3.74 -0.29; Al(s) 1.08 5.85 0.00; Al(s) -1.98 2.03 -0.09"}}, "run_times": ["a search for a fragment's poses with the learned potential PET-MAD (83 atoms): 718 s on 16 vCPUs (AMD EPYC).", "a search for a step's saddles with the learned potential PET-MAD (84 atoms): 2,901 s on 16 vCPUs (AMD EPYC).", "rev-vdW-DF2 search for a saddle and its ends in our DFT code, with the learned potential PET-MAD choosing the steps, 2 runs (84 atoms): 857 to 3,133 s each on 16 vCPUs (Intel Xeon).", "rev-vdW-DF2 relaxation of a slab in our DFT code (72 atoms): 53 s on 16 vCPUs (Intel Xeon).", "rev-vdW-DF2 single point on a slab in our DFT code, with a search for lower electronic states, 3 runs (72 to 84 atoms): 18 to 295 s each on 16 vCPUs (AMD EPYC, Intel Xeon).", "r²SCAN+rVV10 single point on a slab in our DFT code, with a search for lower electronic states, 2 runs (72 to 84 atoms): 322 to 421 s each on 16 vCPUs (Intel Xeon).", "optB88-vdW single point on a slab in our DFT code, with a search for lower electronic states, 2 runs (72 to 84 atoms): 32 to 55 s each on 16 vCPUs (AMD EPYC, Intel Xeon).", "RPBE single point on a slab in our DFT code, with a search for lower electronic states, 2 runs (72 to 84 atoms): 27 to 84 s each on 16 vCPUs (AMD EPYC, Intel Xeon).", "searches for saddles and their ends with a learned potential, and not DFT (84 atoms): 56 s on one shared H100.", "rev-vdW-DF2 force constants of an adsorbate by finite differences in our DFT code, 2 runs (84 atoms): 450 to 514 s each on 16 vCPUs (AMD EPYC)."]}